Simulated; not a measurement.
{"formula": "Sb8Se3S9", "space_group": "P-1", "property": "point defect", "of": {"defect": "Se vacancy", "site": ["Se", "2i", 0.2711, 0.3048, 0.2863]}, "method": {"name": "HSE06 supercell at one k-point, with the atoms held where r²SCAN+rVV10 left them after a search in PBEsol, and corrected for its size", "program": "VASP 6.6.1, with our DFT code for the band gap and the permittivities, and pydefect 0.10.1 for the correction", "known_error": "Seven anion vacancies' levels were 0.5 eV from measured ones on average."}, "notes": ["Charges from +2 to 0 were calculated, in a supercell of 80 atoms whose images lie 12.2 Å apart. There, at one mean-value k-point, away from Γ, VASP relaxed nine defect structures with PBEsol, and then, with r²SCAN+rVV10, the best at each charge that the defect held. A relaxation stops, often at its first step in the second functional, once it is predicted to gain under 4 meV more in the first or 8 meV in the second, and that gain is counted. One that runs out of steps may have up to 50 meV left. The size correction (after Kumagai and Oba) uses a static permittivity of 12 to 106 by axis. Of three sites it is on the one that is lowest at a charge of +2, by 0.01 and 0.30 eV in PBEsol. Its other charges were started only there, and on another site its levels may differ.", "The remaining notes are on the crystal's structure and ground state.", "The gap in r²SCAN+rVV10 is typically 20 to 30% too narrow, by our tests."], "caution": "Some of these results are doubtful; see the notes after them.", "values": {"host_band_gap_eV": 1.68, "stable_charges": [2, 0], "further_charges_may_be_stable": true, "transition_levels": [{"charges": "+2/0", "above_valence_band_eV": 1.06, "below_conduction_band_eV": 0.62}]}, "structure": {"cell": {"a": 7.746, "b": 11.295, "c": 12.222, "alpha": 90.31, "beta": 108.35, "gamma": 90}, "sites": [["Sb", "2i", 0.0511, 0.4671, 0.3536], ["Sb", "2i", 0.113, 0.3342, 0.9701], ["Sb", "2i", 0.1396, 0.8228, 0.5312], ["Sb", "2i", 0.2049, 0.96, 0.1508], ["Sb", "2i", 0.3083, 0.0334, 0.8532], ["Sb", "2i", 0.3606, 0.168, 0.473], ["Sb", "2i", 0.3928, 0.6721, 0.0293], ["Sb", "2i", 0.4448, 0.5336, 0.6462], ["Se", "2i", 0.0186, 0.1958, 0.7832], ["Se", "2i", 0.0961, 0.8691, 0.944], ["Se", "2i", 0.2711, 0.3048, 0.2863], ["S", "2i", 0.0633, 0.0613, 0.3783], ["S", "2i", 0.1461, 0.3757, 0.5458], ["S", "2i", 0.187, 0.5591, 0.1204], ["S", "2i", 0.2284, 0.6893, 0.7044], ["S", "2i", 0.3143, 0.4431, 0.8739], ["S", "2i", 0.3492, 0.6203, 0.4515], ["S", "2i", 0.3983, 0.1231, 0.0468], ["S", "2i", 0.4345, 0.9414, 0.6212], ["S", "2i", 0.4776, 0.8063, 0.2051]], "relaxed_in": "r²SCAN+rVV10", "starting_structure": "an ordered model of a disordered alloy, made by putting other elements into a structure from the Materials Project or the Crystallography Open Database and relaxing it with the learned potential PET-OMat"}, "ground_state": {"method": "r²SCAN+rVV10", "program": "our DFT code", "energy_above_hull_meV_per_atom": 4, "magnetic_order": "none"}, "notes_on_the_results": {"notes": ["VASP then ran HSE06 on four of the defect's structures and on the perfect cell, with the atoms held. Those are the states that were stable in r²SCAN or might become so, and the hybrid hasn't tested any other charge. The valence-band top is the perfect cell's highest level, moved by r²SCAN's step from its k-point to the true top, and the gap of 1.7 eV is HSE06's by our DFT code. These values leave out spin–orbit coupling, which narrows the ground state's gap by 0.04 eV.", "As the Fermi level rises through the gap, the defect's charge seems to go from +2 to 0. (+2/0) lies 1.06 eV above the valence-band top and 0.62 eV below the conduction-band bottom. It takes more than one electron at once (negative U), and there the charge +1 lies 0.19 eV higher. No negative state was found to be stable in the gap.", "Counting from the valence-band top, the study from r²SCAN+rVV10's energies, in the same gap, has (+2/0) at 0.98 eV.", "At a charge of +2, its 3 nearest Sb (at first 2.67 to 2.79 Å away) move by 0.2 to 0.5 Å outwards. At a charge of 0, its 3 nearest Sb (at first 2.67 to 2.79 Å away) move by up to 0.5 Å outwards and 0.3 Å inwards.", "No run was made at a negative charge, since the search stops where PBEsol shows no level of the defect's own for more electrons, so such a state isn't ruled out.", "The study in r²SCAN has these doubts, which the hybrid hasn't tested. With the Fermi level at the conduction-band bottom, S on Se's site and a distant vacancy of S together cost 0.6 eV less, so there this vacancy may turn into such a pair. A separate search, for the crystal's doping limits, found this defect lower, with a formation energy at the valence-band top of 3.41 eV at a charge of −2, though perhaps on another site. So a stable charge or a level may be missing or wrong here."]}, "run_times": {"this_property": ["Our DFT code, r²SCAN single point, 2 runs (40 atoms): 12 s (12 k-points) and 31 s (45 k-points) on 16 vCPUs (AMD EPYC).", "Our DFT code, r²SCAN single point with band energies, 6 runs (40 atoms): from 18 s (12 k-points, bands at 15 k-points) to 62 s (12 k-points, bands at 69 k-points) on 16 vCPUs (AMD EPYC), summing to 3.8 min.", "Our DFT code, HSE06 single point with band energies (40 atoms, 6 k-points, bands at 5 k-points): 7.8 min on 32 vCPUs (AMD EPYC).", "Our DFT code, r²SCAN DFPT Γ-point phonons, permittivity and Born charges with their ground state (40 atoms, 24 k-points, further k-points of its own for the field's response): 13 min on 16 vCPUs (AMD EPYC).", "Our DFT code, r²SCAN DFPT Γ-point phonons with their ground state (40 atoms, 90 k-points): 33 min on 16 vCPUs (AMD EPYC).", "pydefect, finite-size charge corrections, 17 runs: 2 to 8 s each on 4 vCPUs (AMD EPYC), summing to 66 s.", "Its runs, timed or not, include those on the perfect crystal, and the semilocal search for the defect's structures."]}}